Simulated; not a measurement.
{"series": "Guests making the same hops into vacancies of amorphous Ru₃₇Ta₃₇N₂₆, in which only the guest changes", "guest": "Ta", "host": "amorphous Ru₃₇Ta₃₇N₂₆", "what": "One Ta atom on a site of Ru or Ta, hopping into a vacancy of that site's element beside it. A real glass needn't diffuse by vacancies, which can close up, above all when it's warm.", "method": "Plane-wave PAW DFT in our DFT code, in neutral cells at the host's own lattice, with a Gaussian smearing of 0.1 eV and no vibrational terms. r²SCAN relaxed the atoms to about 0.025 eV/Å, and ran climbing-image elastic bands to 0.06, at the one k-point (¼, ¼, ¼) and without the program's default test that a top has only one unstable direction. Its energies are single points with a search for lower electronic states, on a shifted 2×2×2 mesh, with a smooth cutoff centred on 510 eV, and are extrapolated to no smearing. PBEsol and RPBE have the same structures, scaled to the host's volume in that functional, with no relaxation or search of their own, so a very low barrier can come out negative. They start from r²SCAN's state, or for a foreign guest from V to Ni afresh, with a moment on it.", "search": "The learned potential PET-MAD-S 1.6 tried 24 random vacancies, each with up to three of its nearest like atoms. 21 stayed open at both ends of a hop with a barrier, and each took its easiest such hop. r²SCAN ran 12 of them for the host's own atom, and these are among those that it confirmed. So they aren't a fair sample of all its sites, and probably favour that atom over a guest. A guest starts from that atom's band. The potential also relaxed three bowed paths for it, and r²SCAN ran the lowest that went another way, if that was about as low. Other neighbours' hops, and the vacancy's way back round the guest, weren't tried.", "definitions": "The substitution energy is that of exchanging a host atom for the guest, with both elements as reservoirs. It and the binding count from any lower state to which the host relaxed once its atom was put back (host_settled_by_eV). A vacancy's formation energy is against its own element too. The binding is positive where the guest makes the vacancy cheaper to form. The barrier is the path's top over its start. The activation over the host's own atom is the guest's barrier, less that atom's on the same hop and less the binding. An element's reference is its crystal, relaxed in each functional: body-centred cubic Ta; hexagonal close-packed Ru. A rate is (kT/h) exp(−barrier/kT), with that prefactor assumed, for a guest that is already at the start. It ignores the hop back, and so is no rate of diffusion. Neighbours lie within 0.45 Å of the sum of the two covalent radii. Charges and volumes are Bader's, and are null where the program warned of unstable basins at or beside the guest, and for Be, whose charges proved erratic. Moments are Hirshfeld's, and in a host that is otherwise no magnet a small one on the cell alone may be an artefact. atoms_near lists those within 3.6 Å of the guest, by their x, y and z from it in Å. band is at the one k-point, and gives each image's distance of the guest from its start in Å, and its energy in eV. Of the other bands, an unfinished one was usually stopped as too high, so its top is no saddle, and one to no well ends under 0.05 eV below its top. band's_warnings are the program's own codes. estimated_change_at_a_relaxed_volume_eV comes from the pressures and the bulk modulus, and isn't included in any value.", "lab_check": "This sort of host hasn't been checked. In metallic glasses, changes between guests in the main method's mean activation over the host's own atom missed those in measured activation energies of diffusion by 105% of their size.", "known_errors": "Sites differ, and one guest's barriers in one host scatter by a median 60% of their mean. A missed path leaves a barrier too high. Twice as many bowed paths from another seed moved 48 barriers by a mean of 0.000 eV (0.0% of their mean size). Going from the one k-point to the mesh moved 1309 barriers of voids and vacancies by a mean of 0.05 eV (5% of their mean size), and a 3×3×3 mesh then moved 16 voids' barriers by a mean of 0.02 eV (1% of their mean size). VASP's r²SCAN, on the same structures, differed from 23 barriers by a mean of 0.005 eV (0.5% of their mean size). The test of a top's order left 13 voids' barriers unchanged, 12 of them in metallic glasses. Three more, in trial cells of nitrides, gave no comparison, as the repeat found a lower start. No larger cell was tried.", "the_host": {"cells": "3 periodic cells with no surface, chosen from four or five for a low energy and no strong Bragg peak, though so small a cell can be partly ordered or demixed. Learned potentials quenched them from the melt (NEP89, under 1 GPa, at about 40 and 100 K/ps), with springs to keep hot anions from pairing. The learned PET-MAD-S 1.6 annealed each briefly and kept whichever of 540 or more local disturbances, swaps of unlike atoms among them, lowered it, and r²SCAN relaxed it to about zero stress. Such a glass can still settle further, and a deposited film can be more porous, less pure or crystalline.", "atoms_in_a_cell": {"N": 28, "Ru": 40, "Ta": 40}, "in_r²SCAN_without_spin": {"density_g_cm3": 13.24, "one_cell's_rough_bulk_modulus_GPa": 230, "states_at_the_Fermi_level_per_eV_and_atom": 0.48, "mean_Bader_charges_e": {"N": -1.59, "Ru": -0.57, "Ta": 1.68}}}, "over_the_hops": {"on_Ru_sites": {"substitution_energy_eV": {"count": 2, "mean": {"r²SCAN": -0.03, "PBEsol": -0.04, "RPBE": -0.05}, "r²SCAN's_range": [-0.09, 0.04], "r²SCAN's_standard_error": 0.07, "methods'_agreement_beyond_0.05_eV": {"on_each_member's_sign": {"agree": 1, "disagree": 0, "too_close_to_tell": 1}, "on_each_pair's_order": {"agree": 1, "disagree": 0}}}, "binding_to_the_vacancy_eV": {"count": 1, "mean": {"r²SCAN": 0.11, "PBEsol": -0.11, "RPBE": 0.1}, "methods'_agreement_beyond_0.05_eV": {"on_each_member's_sign": {"agree": 0, "disagree": 1}}}, "barrier_eV": {"count": 1, "mean": {"PBEsol": 1.27, "RPBE": 1.61}, "methods'_agreement_beyond_0.05_eV": {"on_each_member's_sign": {"agree": 1, "disagree": 0}}}, "activation_over_the_host's_own_atom_eV": {"count": 1, "mean": {"PBEsol": -0.67, "RPBE": -0.47}, "methods'_agreement_beyond_0.05_eV": {"on_each_member's_sign": {"agree": 1, "disagree": 0}}}}, "on_Ta_sites": {"barrier_eV": {"count": 2, "mean": {"r²SCAN": 1.51, "RPBE": 1.5}, "r²SCAN's_range": [1.47, 1.54], "r²SCAN's_standard_error": 0.03, "methods'_agreement_beyond_0.05_eV": {"on_each_member's_sign": {"agree": 2, "disagree": 0}, "on_each_pair's_order": {"agree": 0, "disagree": 1}}}}}, "hops": [{"hop": 1, "cell": 1, "between_sites_of": "Ru", "no_barrier": "From both sites the guest relaxed to within 1 Å of one place, so it makes no hop between them.", "no_binding": "The guest's places with and without the vacancy are 1.1 Å apart, so the difference between two sites might count as binding.", "doubts": ["At the start, the guest lies over 1 Å from its place in the hop of the host's own atom."], "substitution_energy_eV": {"r²SCAN": 0.04, "PBEsol": 0.06, "RPBE": 0.03}, "barrier_of_the_host's_own_atom_eV": {"r²SCAN": 0.83, "PBEsol": 0.74, "RPBE": 0.73}, "vacancy's_formation_energy_with_no_guest_eV": {"PBEsol": 1.61, "RPBE": 1.44}, "in_r²SCAN": {"with_no_vacancy": {"distance_from_the_site_Å": 0.2, "neighbours": {"Ru": {"count": 8, "shortest_Å": 2.51, "mean_Å": 2.84}, "Ta": {"count": 5, "shortest_Å": 2.74, "mean_Å": 2.93}}, "charge_e": 0.95, "volume_Å³": 14.1, "moment_μB": 0.0}, "at_the_start": {"neighbours": {"Ru": {"count": 6, "shortest_Å": 2.51, "mean_Å": 2.91}, "Ta": {"count": 7, "shortest_Å": 2.78, "mean_Å": 3.19}}, "charge_e": 1.01, "volume_Å³": 15.6, "moment_μB": 0.0}}}, {"hop": 2, "cell": 1, "between_sites_of": "Ta", "barrier_eV": {"r²SCAN": 1.47, "PBEsol": 1.43, "RPBE": 1.57}, "end_over_start_eV": {"r²SCAN": 0.61, "PBEsol": 0.58, "RPBE": 0.61}, "vacancy's_formation_energy_with_no_guest_eV": {"r²SCAN": 2.0, "PBEsol": 2.26, "RPBE": 1.8}, "log10_of_the_hop's_rate_per_s": {"100 °C": {"r²SCAN": -7.0, "PBEsol": -6.5, "RPBE": -8.3, "spread": 1.8}, "400 °C": {"r²SCAN": 2.1, "PBEsol": 2.4, "RPBE": 1.4, "spread": 1.0}}, "in_r²SCAN": {"at_the_start": {"neighbours": {"N": {"count": 3, "shortest_Å": 2.03, "mean_Å": 2.21}, "Ru": {"count": 5, "shortest_Å": 2.62, "mean_Å": 2.83}, "Ta": {"count": 7, "shortest_Å": 2.87, "mean_Å": 3.23}}, "charge_e": 1.63, "volume_Å³": 12.5, "moment_μB": 0.0, "atoms_near": "N -1.38 -1.44 -0.39; N -1.39 1.50 -0.52; N 0.88 -2.25 0.61; Ru 1.48 -0.39 -2.12; Ru -0.01 2.58 0.64; Ru 1.33 -0.85 2.14; Ru 0.02 1.89 -2.07; Ta 2.51 1.39 -0.10; Ta 0.12 -2.49 -1.45; Ta -1.15 -2.28 1.66; N -2.25 -0.26 2.16; Ta 2.92 -1.50 0.03; Ta -0.67 0.58 3.18; Ta -2.49 1.87 1.28; Ru 1.61 1.80 2.43"}, "at_the_top": {"neighbours": {"N": {"count": 2, "shortest_Å": 2.06, "mean_Å": 2.11}, "Ru": {"count": 5, "shortest_Å": 2.48, "mean_Å": 2.86}, "Ta": {"count": 6, "shortest_Å": 3.0, "mean_Å": 3.45}}, "charge_e": 1.7, "volume_Å³": 14.4, "moment_μB": 0.0}, "moving_most_across_the_top": "the guest", "at_the_end": {"neighbours": {"N": {"count": 3, "shortest_Å": 2.13, "mean_Å": 2.23}, "Ru": {"count": 6, "shortest_Å": 2.46, "mean_Å": 2.87}, "Ta": {"count": 6, "shortest_Å": 3.01, "mean_Å": 3.28}}, "charge_e": 1.71, "volume_Å³": 12.8, "moment_μB": 0.0}, "jump_Å": 2.78, "neighbours_left_behind": 9, "other_atoms_that_moved_over_1_Å": [], "band": [[0.0, 0.0], [0.2, 0.36], [0.5, 0.44], [0.8, 0.07], [1.1, 0.55], [1.4, 1.17], [1.8, 1.41], [2.4, 0.72], [2.6, 0.65], [2.8, 0.58], [2.8, 0.63]], "band's_warnings": ["neb_end_point"], "moved_with_spin": false, "rise_in_the_cell's_pressure_from_start_to_top_GPa": -0.97, "estimated_change_at_a_relaxed_volume_eV": {"barrier": -0.07}}}, {"hop": 3, "cell": 2, "between_sites_of": "Ta", "barrier_eV": {"r²SCAN": 1.54, "PBEsol": 1.68, "RPBE": 1.43}, "end_over_start_eV": {"r²SCAN": 0.34, "PBEsol": 0.31, "RPBE": 0.17}, "vacancy's_formation_energy_with_no_guest_eV": {"r²SCAN": 2.91, "PBEsol": 3.19, "RPBE": 2.65}, "log10_of_the_hop's_rate_per_s": {"100 °C": {"r²SCAN": -7.9, "PBEsol": -9.8, "RPBE": -6.4, "spread": 3.4}, "400 °C": {"r²SCAN": 1.6, "PBEsol": 0.6, "RPBE": 2.4, "spread": 1.8}}, "in_r²SCAN": {"at_the_start": {"neighbours": {"N": {"count": 3, "shortest_Å": 1.97, "mean_Å": 2.07}, "Ru": {"count": 5, "shortest_Å": 2.5, "mean_Å": 3.02}, "Ta": {"count": 6, "shortest_Å": 3.02, "mean_Å": 3.38}}, "charge_e": 1.92, "volume_Å³": 13.3, "moment_μB": 0.0, "atoms_near": "N -0.43 -1.81 0.65; N 1.99 -0.45 0.51; N 0.49 1.80 1.02; Ru 0.24 0.08 -2.48; Ru -2.24 0.40 -1.41; Ru -1.23 2.66 0.08; Ta 2.66 0.43 -1.37; Ta 2.40 1.29 1.68; Ta -2.44 -2.03 0.46; Ta -2.94 0.92 1.03; Ru -1.77 -1.98 -2.17; N -2.61 -0.82 2.19; Ru 1.07 2.63 -2.15"}, "at_the_top": {"neighbours": {"N": {"count": 2, "shortest_Å": 1.92, "mean_Å": 2.01}, "Ru": {"count": 4, "shortest_Å": 2.46, "mean_Å": 2.88}, "Ta": {"count": 6, "shortest_Å": 3.04, "mean_Å": 3.39}}, "charge_e": 1.83, "volume_Å³": 14.6, "moment_μB": 0.0, "atoms_near": "N -0.66 -1.16 1.38; N 1.92 0.35 0.77; Ru 0.09 0.99 -2.25; Ru -2.15 1.17 -0.83; Ru -1.93 -1.15 -1.85; Ta 2.45 1.47 -1.02; Ta -2.60 -1.36 0.81; N 0.52 2.69 1.52; Ta 0.01 -2.99 1.44; N 1.68 -2.95 0.41; Ta 3.14 -1.27 1.02; Ru 2.31 -0.47 -2.65"}, "moving_most_across_the_top": "the guest", "at_the_end": {"neighbours": {"N": {"count": 2, "shortest_Å": 2.0, "mean_Å": 2.14}, "Ru": {"count": 7, "shortest_Å": 2.62, "mean_Å": 2.87}, "Ta": {"count": 5, "shortest_Å": 2.9, "mean_Å": 3.29}}, "charge_e": 1.65, "volume_Å³": 13.5, "moment_μB": 0.0}, "jump_Å": 2.65, "neighbours_left_behind": 8, "other_atoms_that_moved_over_1_Å": [], "band": [[0.0, 0.0], [0.0, 0.13], [0.2, 0.48], [0.9, 1.51], [1.5, 1.21], [2.0, 0.65], [2.4, 0.43], [2.6, 0.4], [2.6, 0.36]], "moved_with_spin": false, "rise_in_the_cell's_pressure_from_start_to_top_GPa": 1.05, "estimated_change_at_a_relaxed_volume_eV": {"barrier": 0.03}}}, {"hop": 4, "cell": 3, "between_sites_of": "Ru", "doubts": ["Some of these results are doubtful; see the notes after them."], "barrier_eV": {"PBEsol": 1.27, "RPBE": 1.61}, "end_over_start_eV": {"r²SCAN": 1.66, "PBEsol": 1.29, "RPBE": 1.53}, "substitution_energy_eV": {"r²SCAN": -0.09, "PBEsol": -0.14, "RPBE": -0.12}, "binding_to_the_vacancy_eV": {"r²SCAN": 0.11, "PBEsol": -0.11, "RPBE": 0.1}, "activation_over_the_host's_own_atom_eV": {"PBEsol": -0.67, "RPBE": -0.47}, "barrier_of_the_host's_own_atom_eV": {"r²SCAN": 2.09, "PBEsol": 2.05, "RPBE": 1.98}, "vacancy's_formation_energy_with_no_guest_eV": {"r²SCAN": 0.49, "PBEsol": 0.74, "RPBE": 0.46}, "log10_of_the_hop's_rate_per_s": {"100 °C": {"r²SCAN": -9.9, "PBEsol": -4.2, "RPBE": -8.8, "spread": 5.7}, "400 °C": {"r²SCAN": 0.5, "PBEsol": 3.7, "RPBE": 1.1, "spread": 3.2}}, "in_r²SCAN": {"with_no_vacancy": {"distance_from_the_site_Å": 0.4, "neighbours": {"N": {"count": 2, "shortest_Å": 2.06, "mean_Å": 2.09}, "Ru": {"count": 5, "shortest_Å": 2.78, "mean_Å": 2.98}, "Ta": {"count": 8, "shortest_Å": 2.92, "mean_Å": 3.09}}, "charge_e": 1.26, "volume_Å³": 14.2, "moment_μB": 0.0}, "at_the_start": {"neighbours": {"N": {"count": 2, "shortest_Å": 1.97, "mean_Å": 2.01}, "Ru": {"count": 4, "shortest_Å": 2.71, "mean_Å": 2.81}, "Ta": {"count": 8, "shortest_Å": 2.79, "mean_Å": 3.18}}, "charge_e": 1.35, "volume_Å³": 13.8, "moment_μB": 0.0, "atoms_near": "N 1.10 0.85 -1.40; N 0.45 -1.96 -0.40; Ru -1.38 2.18 0.85; Ru -0.95 -1.67 -2.01; Ta -1.89 -0.01 2.05; Ru -2.75 0.15 -0.57; Ta -1.02 1.52 -2.14; Ru 0.69 1.41 2.45; Ta 1.40 2.56 -0.26; Ta 0.80 -1.19 2.63; Ta -1.34 -2.83 0.35; Ta 1.78 -1.95 -1.98; N 2.69 -1.60 1.74"}, "at_the_top": {"neighbours": {"N": {"count": 3, "shortest_Å": 2.04, "mean_Å": 2.18}, "Ru": {"count": 2, "shortest_Å": 2.75, "mean_Å": 3.16}, "Ta": {"count": 9, "shortest_Å": 2.75, "mean_Å": 3.07}}, "charge_e": 1.2, "volume_Å³": 15.0, "moment_μB": 0.0, "atoms_near": "N 0.19 -1.12 1.70; N 1.26 -0.54 -1.64; N -1.99 -1.15 -0.50; Ta -0.81 -1.45 -2.18; Ru 1.55 2.27 -0.03; Ta 0.40 1.31 -2.48; Ta 0.90 1.04 2.47; Ta -1.06 -2.71 0.64; Ta -1.67 -0.57 2.56; Ta -1.28 2.85 -0.44; Ta 2.34 -1.63 1.59; N -1.59 1.79 -2.36; Ta 3.21 0.34 -0.96; Ta 1.81 -2.53 -1.34; Ru -1.85 2.02 2.28"}, "moving_most_across_the_top": "the guest", "at_the_end": {"neighbours": {"N": {"count": 2, "shortest_Å": 2.07, "mean_Å": 2.07}, "Ru": {"count": 1, "shortest_Å": 2.51, "mean_Å": 2.51}, "Ta": {"count": 9, "shortest_Å": 2.83, "mean_Å": 3.04}}, "charge_e": 0.88, "volume_Å³": 16.6, "moment_μB": 0.0}, "jump_Å": 3.09, "neighbours_left_behind": 9, "other_atoms_that_moved_over_1_Å": [], "band": [[0.0, 0.0], [0.3, 0.17], [0.9, 0.64], [1.5, 0.9], [1.8, 1.0], [2.0, 1.44], [2.6, 1.64], [3.0, 1.57], [3.1, 1.49]], "moved_with_spin": false, "rise_in_the_cell's_pressure_from_start_to_top_GPa": -0.64, "estimated_change_at_a_relaxed_volume_eV": {"barrier": -0.01}}, "notes_on_the_results": {"doubts": ["The end lies under 0.05 eV below the top, on the band or in the single points, so the guest may fall straight back."]}}], "run_times": ["r²SCAN relaxations and elastic bands in our DFT code, for a hop into a vacancy, 4 runs (107 atoms): 36 to 71 s each on one H200.", "searches for lower electronic states, and single points in r²SCAN, PBEsol and RPBE, in our DFT code, 6 runs (107 to 108 atoms): 45 to 153 s each on one H200.", "a search for paths on the learned potential PET-MAD-S 1.6, 2 runs (107 atoms): 81 to 555 s each on 4 vCPUs (AMD EPYC).", "r²SCAN relaxations and elastic bands in our DFT code, for a hop into a vacancy, 2 runs (107 atoms): 22 to 42 s each on one H100.", "searches for lower electronic states, and single points in r²SCAN, PBEsol and RPBE, in our DFT code, 5 runs (107 to 108 atoms): 48 to 146 s each on one H100.", "r²SCAN relaxations in our DFT code, of a guest on the host's site, 2 runs (108 atoms): 474 to 527 s each on 8 vCPUs (Intel Xeon).", "r²SCAN relaxation of an element's crystal in our DFT code, 2 runs (1 to 2 atoms): 11 to 12 s each on 8 vCPUs (AMD EPYC).", "PBEsol relaxation of an element's crystal in our DFT code, 2 runs (1 to 2 atoms): 8 to 9 s each on 8 vCPUs (AMD EPYC).", "RPBE relaxation of an element's crystal in our DFT code, 2 runs (1 to 2 atoms): 8 to 9 s each on 8 vCPUs (AMD EPYC)."]}